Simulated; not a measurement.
{"formula": "Eu2Mg3H10", "space_group": "C2/m", "property": "orbital make-up of the electronic states", "method": {"name": "r²SCAN, with Löwdin's projections of the states", "program": "our DFT code", "known_error": "In our tests on 61 crystals, our DFT code and VASP agreed within 0.05 eV on a centre and 1 point on a share nine times in ten, but another choice of orbitals often changes a share by 10 to 60% of itself, and typically moves a centre by 0.1 eV, or by 0.3 for an early metal's d and 0.7 for a metal's p."}, "notes": ["Our DFT code projects the states on free atoms' orbitals, made orthogonal by Löwdin's method, and our own script averages over energy, so counts and shares are approximate.", "A shell's centre is the mean energy of the middle 80% of its filled states, over all its element's atoms, and its marks are the means around their 10% and 90% points. Its count includes its share of the bonds, so a formally empty shell has one too.", "Energies are from the valence-band top, and states are counted down to −12 eV, or −17 for Eu 5d. A shell may have gaps between its marks, so its centre is a mean and needn't be a level. Weight in a distant band can pull a mark far out, and the centre too.", "The shares of the highest filled and the lowest empty state are means over any states that are degenerate with them. Those within 0.3 eV can differ, since a flatter band nearby can outweigh that state.", "The rest of the states lies in shells that aren't named, such as most elements' outer s, or in no orbital, as between the atoms. Most metals' empty p shells aren't projected on, so their neighbours' counts and shares take in part of that weight.", "The d shell of Eu is wide enough to take in part of the neighbours' states, so its weight in the filled states can be too high.", "These states are calculated without spin–orbit coupling, which would split Eu 4f.", "The remaining notes are on the crystal's structure and ground state.", "The measured crystal that matches it was made under high pressure, and may be only metastable at normal pressure.", "r²SCAN can make the volume of a compound of divalent Eu 5% too small.", "r²SCAN puts europium's filled 4f states too high, so the real gap may be much wider than r²SCAN's.", "r²SCAN can choose the wrong magnetic order, or give one to a crystal that really has none."], "values": {"filled_shells": {"Eu 5d": {"electrons_per_atom": 1.5, "centre_eV": -4.81, "lower_mark_eV": -6.7, "upper_mark_eV": -3.1}, "Eu 4f": {"electrons_per_atom": 7.0, "centre_eV": -0.26, "lower_mark_eV": -0.3, "upper_mark_eV": -0.2}, "H 1s": {"electrons_per_atom": 1.4, "centre_eV": -4.88, "lower_mark_eV": -7.3, "upper_mark_eV": -3.3}}, "shares_within_0.3_eV_of_the_valence_band_top_percent": {"Eu 4f": 98, "H 1s": 1, "Eu 5d": 1}, "shares_within_0.3_eV_of_the_conduction_band_bottom_percent": {"Eu 5d": 59, "Eu 4f": 8, "H 1s": 5, "the rest": 28}, "shares_of_the_highest_filled_state_percent": {"Eu 4f": 88, "H 1s": 10, "Eu 5d": 1, "the rest": 1}, "shares_of_the_lowest_empty_state_percent": {"Eu 5d": 59, "Eu 4f": 9, "H 1s": 6, "the rest": 26}, "other_spins_edge_below_the_valence_band_top_eV": 2.49, "other_spins_edge_above_the_conduction_band_bottom_eV": 0.45, "top_and_bottom_have_opposite_spins": false}, "structure": {"cell": {"a": 17.378, "b": 5.62, "c": 7.246, "beta": 110.93}, "sites": [["Eu", "4i", 0.1165, 0, 0.722], ["Eu", "4i", 0.2231, 0, 0.3186], ["Mg", "4g", 0, 0.2415, 0], ["Mg", "4i", 0.3245, 0, 0.9755], ["Mg", "4i", 0.4248, 0, 0.5524], ["H", "4e", 0.25, 0.25, 0], ["H", "4h", 0, 0.2642, 0.5], ["H", "4i", 0.0118, 0, 0.1919], ["H", "4i", 0.2597, 0, 0.702], ["H", "4i", 0.3638, 0, 0.2579], ["H", "4i", 0.4808, 0, 0.823], ["H", "8j", 0.1151, 0.2244, 0.0337], ["H", "8j", 0.1542, 0.2526, 0.4817]], "relaxed_in": "r²SCAN", "starting_structure": "a measured one, of the deuterated compound, from the Crystallography Open Database"}, "ground_state": {"method": "r²SCAN", "program": "our DFT code", "energy_above_hull_meV_per_atom": 14, "magnetic_order": "ferromagnetic"}, "run_times": {"this_property": ["Our DFT code, r²SCAN single point with density of states (30 atoms, 180 k-points, 968-point k-mesh for the density of states, spin-polarised): 1.9 min on 16 vCPUs (AMD EPYC)."]}}